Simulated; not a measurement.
{"formula": "NaBr·2H2O", "space_group": "P2_1/c", "property": "point defect", "of": {"defect": "F on O's site", "site": ["O", "4e", 0.2211, 0.0115, 0.7234]}, "method": {"name": "HSE06 supercell at one k-point, with the atoms held where r²SCAN+rVV10 left them after a search in PBEsol, and corrected for its size", "program": "VASP 6.6.1, with our DFT code for the band gap and the permittivities, and pydefect 0.10.1 for the correction"}, "notes": ["Charges from +1 to −1 were calculated, in a supercell of 96 atoms whose images lie 10.3 Å apart. There, at one mean-value k-point, away from Γ, VASP relaxed twelve defect structures with PBEsol, and then, with r²SCAN+rVV10, the best at each charge that the defect held. A relaxation stops, often at its first step in the second functional, once it is predicted to gain under 4 meV more in the first or 8 meV in the second, and that gain is counted. One that runs out of steps may have up to 50 meV left. The size correction (after Kumagai and Oba) uses a static permittivity of 4.0 to 5.4 by axis. Of two sites it is on the one that is lowest at a charge of +1, by 0.08 eV in PBEsol. Its other charges were started only there, and on another site its levels may differ.", "Only the nearest neighbours are listed, so longer bonds may be left out.", "The remaining notes are on the crystal's structure and ground state.", "The gap in r²SCAN+rVV10 is typically 20 to 30% too narrow, by our tests."], "caution": "Some of these results are doubtful; see the notes after them.", "values": {"host_band_gap_eV": 5.74, "stable_charges": [1, -1], "transition_levels": [{"charges": "+1/-1", "above_valence_band_eV": 2.82, "below_conduction_band_eV": 2.92}]}, "structure": {"cell": {"a": 6.553, "b": 10.271, "c": 6.637, "beta": 115.31}, "sites": [["Na", "4e", 0.0099, 0.1674, 0.4533], ["O", "4e", 0.2073, 0.6851, 0.8303], ["O", "4e", 0.2211, 0.0115, 0.7234], ["H", "4e", 0.2183, 0.5969, 0.7807], ["H", "4e", 0.2434, 0.0405, 0.8714], ["H", "4e", 0.3609, 0.7036, 0.9373], ["H", "4e", 0.3707, 0.5135, 0.2392], ["Br", "4e", 0.2948, 0.1195, 0.2182]], "relaxed_in": "r²SCAN+rVV10", "starting_structure": "a calculated one from the Materials Project"}, "ground_state": {"method": "r²SCAN+rVV10", "program": "our DFT code", "energy_above_hull_meV_per_atom": 0, "magnetic_order": "none"}, "notes_on_the_results": {"notes": ["VASP then ran HSE06 on three of the defect's structures and on the perfect cell, with the atoms held. Those are the states that were stable in r²SCAN or might become so, and the hybrid hasn't tested any other charge. The valence-band top is the perfect cell's highest level, moved by r²SCAN's step from its k-point to the true top, and the gap of 5.7 eV is HSE06's by our DFT code.", "As the Fermi level rises through the gap, the defect's charge goes from +1 to −1. (+1/−1) lies 2.82 eV above the valence-band top and 2.92 eV below the conduction-band bottom. It takes more than one electron at once (negative U), and there the charge 0 lies 1.06 eV higher.", "Counting from the valence-band top, the study from r²SCAN+rVV10's energies, in the same gap, has (+1/−1) at 2.66 eV.", "At a charge of +1, it has 2 H at 1.17 to 1.24 Å, where O had 2 H at 0.98 Å. At a charge of −1, it has 2 H at 1.46 to 2.12 Å and 2 Na at 2.12 to 2.19 Å, where O had 2 H at 0.98 Å and 1 Na at 2.36 Å (of which 1 H is now 2.77 Å away), and lies 0.9 Å off the site, and 2 H atoms have moved 1.4 to 1.7 Å off their sites.", "HSE06 often makes so wide a gap too narrow, by a few tenths of an eV or, in the widest, by over 2 eV, so levels may lie further from one edge or both than is given, and one just inside the true gap may be missed."], "on_the_method": {"known_error": "Twenty donors' levels were 0.13 eV from measured ones on average, but the eight deeper than 0.1 eV were 0.3 off and the worst 1.2."}}, "run_times": {"this_property": ["Our DFT code, r²SCAN single point (32 atoms, 24 k-points): 12 s on 4 vCPUs (AMD EPYC).", "Our DFT code, r²SCAN single point (32 atoms, 96 k-points): 10 s on 16 vCPUs (AMD EPYC).", "Our DFT code, r²SCAN single point with band energies, 3 runs (32 atoms, 24 k-points): from 6 s (bands at 20 k-points) to 9 s (bands at 86 k-points) on 16 vCPUs (AMD EPYC), summing to 23 s.", "Our DFT code, HSE06 single point with band energies (32 atoms, 20 k-points, bands at 2 k-points): 92 s on 16 vCPUs (Intel Xeon).", "Our DFT code, r²SCAN single point with band energies (32 atoms, 48 k-points, bands at 4 k-points): 5 s on 16 vCPUs (AMD EPYC).", "Our DFT code, r²SCAN DFPT Γ-point phonons, permittivity and Born charges with their ground state (32 atoms, 24 k-points, further k-points of its own for the field's response): 45 s on 16 vCPUs (Intel Xeon).", "pydefect, finite-size charge corrections, 13 runs: 2 to 3 s each on 4 vCPUs, summing to 27 s.", "Its runs, timed or not, include those on the perfect crystal, and the semilocal search for the defect's structures."]}}